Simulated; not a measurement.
{"formula": "Cs4CaBr6", "space_group": "R-3c", "property": "effective masses", "method": {"name": "r²SCAN+rVV10 without spin–orbit coupling or phonons, as the bare bands' conductivity masses, averaged over each edge's carriers at 300 K", "program": "The DFT code and BoltzTraP2 26.3.1", "known_error": "We have no test on bands as narrow as its holes', whose masses depend strongly on the functional, and whose real carriers often hop as small polarons, while in our tests the electrons' masses of 12 semiconductors were 8% off HSE06's."}, "notes": ["A carrier's mass is the harmonic mean over directions.", "The distance to the next band is the least at one k-point, among the states within 0.1 eV of the edge.", "Spin–orbit coupling splits a degenerate valence top, and can make the holes' density-of-states mass lighter.", "The remaining notes are on the crystal's structure and ground state.", "The gap of a halide in r²SCAN+rVV10 is typically 25 to 35% too narrow, by our tests."], "structure": {"cell": {"a": 13.484, "c": 17.21}, "sites": [["Cs", "6a", 0, 0, 0.25], ["Cs", "18e", 0.3704, 0, 0.25], ["Ca", "6b", 0, 0, 0], ["Br", "36f", 0.0254, 0.1872, 0.4022]], "relaxed_in": "r²SCAN+rVV10", "starting_structure": "a calculated one from the Alexandria database"}, "values": {"electron_mass_mₑ": 0.41, "electron_masses_by_direction_mₑ": {"in the ab plane": 0.42, "along c": 0.39}, "electron_density_of_states_mass_mₑ": 0.4, "effective_density_of_conduction_states_at_300_K_per_cm3": 6.3e+18, "conduction_bottom_at": "Γ", "distance_to_the_next_conduction_band_eV": 0.64, "hole_mass_mₑ": 15, "hole_masses_by_direction_mₑ": {"in the ab plane": 13, "along c": 19}, "hole_density_of_states_mass_mₑ": 13, "effective_density_of_valence_states_at_300_K_per_cm3": 1.2e+21, "valence_top_at": "Γ", "distance_to_the_next_valence_band_eV": 0.0}, "ground_state": {"method": "r²SCAN+rVV10", "program": "dft", "energy_above_hull_meV_per_atom": 2, "magnetic_order": "none"}, "notes_on_the_results": {"notes": ["Two bands meet at the valence top, to within 5 meV."]}, "run_times": {"this_property": ["r²SCAN+rVV10 single point with band energies, 6 runs (22 atoms, 3×3×3 k-mesh): from 14 s (bands at 12 k-points) to 2.2 min (bands at 320 k-points) on 16 vCPUs (Intel Xeon), summing to 5.7 min.", "BoltzTraP2, band interpolation and Boltzmann transport (22 atoms, 16 bands, 161 irreducible k-points): 8 s on 4 vCPUs (AMD EPYC).", "Together these used 92 vCPU-minutes."]}}